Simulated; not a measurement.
{"formula": "YFeAl4", "space_group": "Pmma", "property": "electric field gradients and quadrupole couplings", "method": {"name": "r²SCAN", "program": "dft", "known_error": "In our tests on 74 crystals, none a known magnet or with a U, 83 quadrupole couplings lay typically 10% from the measured ones, but small ones can be far off, and in four salts with nearly degenerate d orbitals Fe's Mössbauer splittings were mostly 1.6 to 3 times too large."}, "notes": ["The gradients are for atoms at rest. Vzz is the tensor's principal value of largest size. A coupling is the size of eQVzz/h, for the isotope's tabulated quadrupole moment Q (Stone, IAEA, INDC(NDS)-0833, 2021). A site's number counts its element's sites in the structure's order.", "The gradients are those of the magnetic state, whose order, uneven filling of the orbitals or slight distortion can give a site a gradient or an asymmetry that the structure's symmetry forbids. Where it makes a site's atoms differ, the largest is given. An NQR line leaves out the hyperfine field of that order, which would split it.", "The remaining notes are on the crystal's structure and ground state.", "r²SCAN puts the magnetic metals Cr, Fe and Co too low in energy beside many of their compounds, so one that has been made can seem unstable, most of all where that element is among its competing phases.", "r²SCAN can give a metal moments that are too large, or that the real one lacks, and can choose the wrong order."], "caution": "Some of these results are doubtful; see the notes after them.", "values": {"sites": {"Y": {"Vzz_1e21_V_per_m2": 5.57, "asymmetry": 0.59}, "Fe": {"Vzz_1e21_V_per_m2": 1.06, "asymmetry": 0.51}, "Al1": {"Vzz_1e21_V_per_m2": -4.92, "asymmetry": 0.03, "Vzz_axis": "towards a neighbouring Fe", "isotope": "27Al", "quadrupole_coupling_size_MHz": 17.4, "highest_NQR_line_MHz": 5.23}, "Al2": {"Vzz_1e21_V_per_m2": 2.19, "asymmetry": 0.45, "Vzz_axis": "along a", "isotope": "27Al", "quadrupole_coupling_size_MHz": 7.75, "highest_NQR_line_MHz": 2.24}, "Al3": {"Vzz_1e21_V_per_m2": 1.74, "asymmetry": 0.77, "Vzz_axis": "at 88° to its shortest bond (to Fe)", "isotope": "27Al", "quadrupole_coupling_size_MHz": 6.18, "highest_NQR_line_MHz": 1.7}}}, "structure": {"cell": {"a": 7.636, "b": 4.003, "c": 6.734}, "sites": [["Y", "2e", 0.25, 0, 0.3786], ["Fe", "2e", 0.25, 0, 0.8085], ["Al", "2a", 0, 0, 0], ["Al", "2f", 0.25, 0.5, 0.0404], ["Al", "4j", 0.0694, 0.5, 0.6943]], "relaxed_in": "r²SCAN", "starting_structure": "a calculated one from the Alexandria database"}, "ground_state": {"method": "r²SCAN", "program": "dft", "energy_above_hull_meV_per_atom": 42, "magnetic_order": "antiferromagnetic"}, "notes_on_the_results": {"notes": ["By Löwdin's projections, Al1's p orbital along the axis of Vzz holds 0.85 electrons, and the two across it 0.68 each on average; Al2's p orbital along the axis of Vzz holds 0.67 electrons, and the two across it 0.80 each on average; Al3's p orbital along the axis of Vzz holds 0.71 electrons, and the two across it 0.80 each on average. These counts move charge from anions to cations, so they compare only between sites with like neighbours, and to about 0.03 electron. In our tests an imbalance of under 0.2 electron followed the gradient poorly.", "At Y and Fe, a coarser mesh of k-points may change the gradient by up to a quarter, or by 0.04 × 10²¹ V/m² where it is small."]}, "run_times": {"this_property": ["r²SCAN single point with electric field gradients, 2 runs (24 atoms, spin-polarised): 34 s (240 k-points) and 67 s (448 k-points) on 16 vCPUs (AMD EPYC).", "r²SCAN single point (24 atoms, 240 k-points, spin-polarised): 48 s on 16 vCPUs (AMD EPYC).", "Together these used 40 vCPU-minutes."]}}